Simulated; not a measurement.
{"formula": "Mg2Rh5AlSi2", "space_group": "P4/mbm", "property": "plasma frequency and Fermi velocity", "method": {"name": "r²SCAN", "program": "The DFT code and BoltzTraP2 26.3.1", "known_error": "In our tests on 28 metals, its plasma frequencies missed the measured ones by 13% in the median and were mostly too high, most of all in the magnets Fe and FeSn, at 1.7 and 2.6 times the measured."}, "notes": ["BoltzTraP2 interpolated the bands from 200 irreducible k-points. The sums over the Fermi surface are at 300 K, without spin–orbit coupling. The plasma frequency is Drude's, unscreened. All electrons are taken to have one mean free path λ, which isn't calculated. Correlations that make electrons heavier are left out."], "structure": {"cell": {"a": 9.592, "c": 3.153}, "sites": [["Mg", "4g", 0.1711, 0.6711, 0], ["Rh", "2c", 0, 0.5, 0.5], ["Rh", "8j", 0.0729, 0.2024, 0.5], ["Al", "2a", 0, 0, 0], ["Si", "4g", 0.3702, 0.8702, 0]], "relaxed_in": "r²SCAN", "starting_structure": "a calculated one from the Alexandria database"}, "values": {"plasma_frequency_eV": 2.99, "rms_fermi_velocity_1e5_m_per_s": 4.69, "resistivity_times_mean_free_path_1e-16_ohm_m2": 27.8, "lowest_plasma_frequency_eV": 2.13, "highest_plasma_frequency_eV": 4.2, "resistivity_times_mean_free_path_along_best_axis_1e-16_ohm_m2": 14.3, "resistivity_times_mean_free_path_along_worst_axis_1e-16_ohm_m2": 52.7}, "ground_state": {"method": "r²SCAN", "program": "dft", "energy_above_hull_meV_per_atom": 46, "magnetic_order": "none"}, "notes_on_the_results": {"notes": ["The plasma frequency is 2.13 eV in the ab plane and 4.20 along c, with a root mean square of 2.99. On their own k-mesh, these sums have 0.23 states per eV and atom at the Fermi level.", "The resistivity times λ is 52.7 × 10⁻¹⁶ Ω m² in the ab plane and 14.3 along c, with a harmonic mean of 27.8."]}, "run_times": {"this_property": ["r²SCAN single point with band energies, 5 runs (20 atoms, 144 k-points): from 13 s (bands at 90 k-points) to 42 s (bands at 320 k-points) on 16 vCPUs, summing to 2.0 min.", "BoltzTraP2, band interpolation and Boltzmann transport, 3 runs (20 atoms, 11 bands): from 3 s (90 irreducible k-points) to 4 s (200 irreducible k-points) on 4 vCPUs (AMD EPYC), summing to 11 s.", "Together these used 32 vCPU-minutes."]}}